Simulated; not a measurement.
{"formula": "CeIClF", "space_group": "R3m", "property": "magnetic ground state among collinear orders", "method": {"name": "r²SCAN+rVV10", "program": "dft", "known_error": "On compounds of Ce, Yb and the actinides in our tests, it told rightly whether a magnet has a net moment or is an antiferromagnet in 29 of 41, and gave moments to 30 of 43 that have no magnetic order. Its competing phases and elements may have used any of our builds. Put on one zero, their energies agreed within 0.13 meV per atom in nine of ten, but about one magnetic run in fifty ended in another state."}, "notes": ["The moments are spins alone, and a site's is that within a sphere whose radius is about 0.4 of its atom's shortest bond.", "The values with spin–orbit coupling rest on a further run, with no atom moved and the spins started along c. All the others leave it out. A small change in Ce's spin doesn't show that the coupling matters little.", "r²SCAN leaves the 4f electron of trivalent Ce at the Fermi level, which can make an insulator a metal. A partly filled 4f shell has several states in r²SCAN, and a calculation can end in one that is up to 0.1 eV per atom above the lowest.", "The moment on Ce is the spin alone, without the orbital moment, which opposes the spin and is usually larger."], "caution": "Some of these results are doubtful; see the notes after them.", "structure": {"cell": {"a": 4.185, "c": 21.287}, "sites": [["Ce", "3a", 0, 0, 0], ["I", "3a", 0, 0, 0.2274], ["Cl", "3a", 0, 0, 0.4131], ["F", "3a", 0, 0, 0.667]], "relaxed_in": "r²SCAN+rVV10", "starting_structure": "a calculated one from the Alexandria database"}, "values": {"magnetic_order": "antiferromagnetic", "kind_of_order_is_decided_in_this_method": false, "net_moment_μB_per_formula_unit": 0.0, "site_moments_μB": {"Ce": [0.96, -0.96]}, "with_spin_orbit": {"sizes_of_spin_moments_μB": {"Ce": 0.95}}, "without_it_on_the_same_k_points": {"sizes_of_spin_moments_μB": {"Ce": 0.96}}, "list_of_orders": [{"order": "the ground state's order (spins opposed in 2/3 of the Ce–Ce pairs at 4.18 Å, 1/3 at 7.24 Å and 1/3 at 7.51 Å)", "energy_meV_per_magnetic_atom": -25}, {"order": "parallel spins", "energy_meV_per_magnetic_atom": 0}, {"order": "spins opposed in 2/3 of the Ce–Ce pairs at 4.18 Å, 2/3 at 7.24 Å and 1/3 at 7.51 Å", "energy_meV_per_magnetic_atom": 0.3}, {"order": "spins opposed in 2/3 of the Ce–Ce pairs at 4.18 Å, 2/3 at 7.24 Å and 2/3 at 7.51 Å", "energy_meV_per_magnetic_atom": 0.3}]}, "ground_state": {"method": "r²SCAN+rVV10", "program": "dft", "energy_above_hull_meV_per_atom": 3}, "notes_on_the_results": {"notes": ["By their coarse meshes of k-points, the list's energies can be several meV off.", "The magnetic order is undecided, since the states that were compared may fill their orbitals differently. The values are for the one that ends lowest. Spins are opposed in 2/3 of the Ce–Ce pairs at 4.18 Å. The spins form (110) layers 2.1 Å apart, two up and two down.", "This is the lowest state found from ten collinear starts. The list's distances and energies, per Ce, are from rougher runs with fewer k-points, on the structure relaxed from parallel spins. With the two compared states relaxed and with the full k-points, this state lies 25 meV per Ce below parallel spins. The list leaves out further states, from +166 up.", "In our runs on such 4f spins, the parallel order and the best opposed one mostly lie within a few meV, so a difference this large probably comes from another filling of the 4f orbitals. So the order is in doubt.", "Beside the open 4f shell of trivalent Ce, the gap in r²SCAN+rVV10 usually opens at the 4f levels, and one of this size was typically a third of HSE06's in our tests."]}}